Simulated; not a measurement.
{"formula": "Ag2WO4", "space_group": "Pnnm", "property": "relaxed structure and ground state", "method": {"name": "PBE0", "program": "dft", "in_general": "The crystal is relaxed with density functional theory in a plane-wave PAW code, using PBE0, a hybrid functional with a quarter of exact exchange, with spin. DFT starts from a learned potential's guess (PET-MAD or PET-OMat) where that lies near the starting structure, and from the starting structure too where the guess goes far. A few collinear magnetic orders are tried wherever a moment survives, and the relaxation keeps the starting symmetry unless such an order lowers it. All this is at 0 K, for perfectly ordered crystals, without zero-point energy, spin–orbit coupling, a Hubbard U or long-range dispersion forces. Here r²SCAN relaxes each crystal first and searches its magnetic orders. PBE0 then relaxes it again on a coarser k-mesh, and its energy is corrected to the usual mesh by the change that r²SCAN shows between the two. In HSE06, where we tested it, that leaves an error of about 2 meV per atom in an insulator, and up to 20 in a metal. Where both functionals give a crystal no moments and a gap of over 0.15 eV, and r²SCAN shows that the coarser mesh displaces its structure, that is corrected in the same way.", "caveats": ["PBE0 is meant for wide gaps. In our tests, those that it put under 5 eV were 0.5 eV too wide on average, though ZnO's and AgCl's were a little too narrow."]}, "structure": {"cell": {"a": 5.932, "b": 10.572, "c": 12.758}, "sites": [["Ag", "2a", 0, 0, 0], ["Ag", "2c", 0, 0.5, 0], ["Ag", "4e", 0, 0, 0.3093], ["Ag", "8h", 0.0022, 0.2484, 0.1691], ["W", "4f", 0, 0.5, 0.361], ["W", "4g", 0.4945, 0.2602, 0], ["O", "4g", 0.2544, 0.362, 0], ["O", "4g", 0.3449, 0.9132, 0], ["O", "8h", 0.1576, 0.1812, 0.3927], ["O", "8h", 0.1843, 0.6406, 0.3941], ["O", "8h", 0.1894, 0.4224, 0.2749]], "relaxed_in": "PBE0", "starting_structure": "a calculated one from the Materials Project", "before_relaxation": {"space_group": "Pnn2", "cell": {"a": 5.95, "b": 11.164, "c": 12.305}, "sites": [["Ag", "2a", 0, 0, 0], ["Ag", "2a", 0, 0, 0.3267], ["Ag", "2a", 0, 0, 0.6621], ["Ag", "2b", 0, 0.5, 0.3111], ["Ag", "4c", 0.0132, 0.2458, 0.1433], ["Ag", "4c", 0.0204, 0.2378, 0.4981], ["W", "2b", 0, 0.5, 0.6748], ["W", "2b", 0, 0.5, 0.964], ["W", "4c", 0.0359, 0.2494, 0.8216], ["O", "4c", 0.1276, 0.8109, 0.9366], ["O", "4c", 0.1354, 0.8114, 0.7086], ["O", "4c", 0.1497, 0.5872, 0.8205], ["O", "4c", 0.1858, 0.5795, 0.5821], ["O", "4c", 0.1921, 0.5751, 0.0567], ["O", "4c", 0.1985, 0.3666, 0.709], ["O", "4c", 0.2005, 0.3657, 0.9319], ["O", "4c", 0.2111, 0.6539, 0.3179]]}}, "values": {"volume_Å3_per_atom": 14.29, "density_g_per_cm3": 7.7, "formation_energy_eV_per_atom": -1.276, "band_gap_eV": 4.08, "least_direct_gap_eV": 4.08, "magnetic_order": "none"}, "notes_on_the_results": {"notes": ["Relaxed Ag₂WO₄: space group Pnnm, 56 atoms in the primitive cell, 14.29 Å³ per atom, 7.70 g/cm³", "The crystal began in space group Pnn2 with 56 atoms in the primitive cell, and ended within 0.03 Å of this higher symmetry.", "Neighbours: Ag1 has 6 O (2 at 2.24 and 4 at 2.75 Å, the nearest two 180° apart). Ag2 has 2 O at 2.10 Å (180° apart) [4 more O at 3.11 Å]. Ag3 has 4 O (2 at 2.29 and 2 at 2.38 Å) and 2 Ag at 3.18 Å [AgO₄ tetrahedron, angles 100 to 127°]. Ag4 has 6 O at 2.31 to 3.08 Å and 1 Ag at 3.18 Å [1 more O at 3.29 Å]. W1 has 6 O (2 at 1.77, 2 at 1.89 and 2 at 2.20 Å) [WO₆ octahedron, uneven bonds, angles 72 to 103°]. W2 has 6 O (3 at 1.79, 1 at 2.07 and 2 at 2.13 Å) [WO₆ octahedron, uneven bonds, angles 73 to 103°]. O1 has 1 W at 1.79 Å and 3 Ag (1 at 2.10 and 2 at 2.89 Å). O2 has 3 W (1 at 2.07 and 2 at 2.20 Å) and 1 Ag at 2.24 Å. O3 has 1 W at 1.79 Å and 2 Ag at 2.31 and 2.38 Å. O4 has 2 W at 1.89 and 2.13 Å and 2 Ag at 2.33 and 2.75 Å. O5 has 1 W at 1.77 Å and 3 Ag (1 at 2.29, 1 at 2.54 and 1 at 2.69 Å). The shortest W–W distance is 3.27 Å and Ag–W 3.46 Å.", "DFT ends in this structure both from the starting structure and from a learned potential's guess. Those two relaxations were in r²SCAN, from whose result PBE0 went on.", "Formation energy: −1.276 eV per atom, from fcc Ag (space group Fm-3m), bcc W (space group Im-3m) and O₂ molecules.", "Magnetism: no moments.", "r²SCAN had relaxed the crystal to 13.54 Å³ per atom.", "The first relaxation, in r²SCAN, raised the starting structure's symmetry, so PBE0 began with the higher symmetry.", "Band gap (PBE0): 4.08 eV, direct, at Γ. On this structure r²SCAN's gap is 2.20 eV, and direct. PBE0 is meant for wide gaps. In our tests, those that it put under 5 eV were 0.5 eV too wide on average, though ZnO's and AgCl's were a little too narrow."]}, "run_times": {"this_calculation": ["The learned potential PET-MAD, first guess at the structure, which DFT may not use (56 atoms): 23 s on 4 vCPUs (Intel Xeon).", "r²SCAN single point, 3 runs (56 atoms): from 23 s to 34 s (both of those: 12 k-points, spin-polarised) on 16 vCPUs (AMD EPYC), summing to 82 s.", "r²SCAN single point (56 atoms, 12 k-points): 44 s on 4 vCPUs (Intel Xeon).", "r²SCAN relaxation, 4 runs (56 atoms): from 31 s (8 k-points, 2 steps) to 92 s (12 k-points, 9 steps) on 16 vCPUs, summing to 3.7 min.", "PBE0 relaxation (56 atoms, 12 k-points, 8 steps): 3.7 min on 32 vCPUs (AMD EPYC).", "r²SCAN single point with band energies, 2 runs (56 atoms, 16 k-points): 20 s (bands at 4 k-points) and 64 s (bands at 36 k-points) on 16 vCPUs.", "PBE0 single point (56 atoms, 8 k-points): 30 s on 32 vCPUs (AMD EPYC).", "Together these used 4.0 vCPU-hours."]}}